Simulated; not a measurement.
{"formula": "HfZrO4", "space_group": "P-1", "property": "Seebeck coefficient against doping and temperature", "of": {"carriers": "holes"}, "method": {"name": "Boltzmann equation at a constant relaxation time, on HSE06's bands with spin–orbit coupling, as our own script fitted them to its levels and r²SCAN's", "program": "The DFT code and BoltzTraP2 26.3.1"}, "notes": ["BoltzTraP2 interpolated the bands from 398 k-points that symmetry leaves distinct, and misses further points near the edges by about 1 meV.", "Each mass is that of one parabolic band with as many holes and the same conductivity or Seebeck coefficient.", "While one sign of carrier conducts, the coefficient depends on how the relaxation time changes with energy, and not on its length. The second set of values has scattering in proportion to the density of states, which in doped crystals missed measurements by more, nearly always falling short, and sometimes had the wrong sign.", "Doping only moves the Fermi level in the static crystal's bands, which is crude at 10²¹ per cm³. Phonon drag and polarons are left out, and whether the crystal can be so doped or so heated isn't calculated.", "The remaining notes are on the crystal's structure and ground state.", "The gap in r²SCAN is typically 20 to 30% too narrow, by our tests."], "caution": "Some of these results are doubtful; see the notes after them.", "structure": {"cell": {"a": 5.134, "b": 5.204, "c": 5.313, "alpha": 89.89, "beta": 80.57, "gamma": 89.85}, "sites": [["Hf", "2i", 0.223, 0.4588, 0.2084], ["Zr", "2i", 0.2246, 0.0427, 0.7095], ["O", "2i", 0.0505, 0.7553, 0.9783], ["O", "2i", 0.052, 0.7404, 0.4781], ["O", "2i", 0.429, 0.1673, 0.3436], ["O", "2i", 0.4319, 0.3343, 0.8448]], "relaxed_in": "r²SCAN", "starting_structure": "an ordered model of a disordered alloy, made by putting other elements into a structure from the Materials Project or the Crystallography Open Database and relaxing it with the learned potential PET-OMat"}, "values": {"net_doping_per_cm3": [1e+18, 1e+19, 1e+20, 1e+21], "seebeck_coefficient_microvolt_per_K": {"300 K": [679, 481, 287, 103], "600 K": [749, 551, 353, 157], "900 K": [786, 588, 390, 193]}, "seebeck_coefficient_with_scattering_by_density_of_states_microvolt_per_K": {"300 K": [621, 424, 239, 103], "600 K": [724, 526, 330, 141], "900 K": [759, 560, 362, 164]}, "seebeck_coefficient_by_axis_microvolt_per_K": {"best conducting": {"300 K": [688, 490, 294, 104], "600 K": [748, 549, 351, 151], "900 K": [779, 581, 382, 183]}, "second": {"300 K": [675, 477, 283, 105], "600 K": [747, 549, 351, 156], "900 K": [780, 582, 384, 185]}, "third": {"300 K": [621, 423, 229, 79], "600 K": [780, 582, 390, 250], "900 K": [895, 697, 500, 316]}}, "conductivity_over_relaxation_time_1e18_per_ohm_m_s": {"300 K": [0.012, 0.12, 1.2, 12], "600 K": [0.012, 0.12, 1.2, 11], "900 K": [0.011, 0.11, 1.1, 11]}, "conductivity_over_relaxation_time_by_axis_1e18_per_ohm_m_s": {"best conducting": {"300 K": [0.02, 0.2, 2.0, 21], "600 K": [0.02, 0.2, 2.0, 20], "900 K": [0.019, 0.19, 1.9, 18]}, "second": {"300 K": [0.014, 0.14, 1.4, 13], "600 K": [0.013, 0.13, 1.3, 13], "900 K": [0.012, 0.12, 1.2, 12]}, "third": {"300 K": [0.0018, 0.018, 0.17, 1.0], "600 K": [0.0014, 0.014, 0.14, 1.4], "900 K": [0.002, 0.02, 0.2, 2.3]}}, "fermi_level_below_the_valence_band_top_eV": {"300 K": [-0.13, -0.07, -0.01, 0.08], "600 K": [-0.32, -0.2, -0.08, 0.07], "900 K": [-0.53, -0.35, -0.17, 0.03]}, "conductivity_mass_in_electron_masses": {"300 K": [2.4, 2.4, 2.4, 2.4], "600 K": [2.4, 2.4, 2.4, 2.5], "900 K": [2.5, 2.5, 2.5, 2.6]}, "seebeck_mass_in_electron_masses": {"300 K": [4.2, 4.2, 4.3, 3.7], "600 K": [3.6, 3.6, 3.6, 3.3], "900 K": [3.2, 3.2, 3.2, 3.0]}, "highest_power_factor_over_relaxation_time_1e10_W_per_m_K2_s": {"300 K": 15, "600 K": 28, "900 K": 40}, "doping_at_that_power_factor_per_cm3": {"300 K": 5e+20, "600 K": 9e+20, "900 K": 1e+21}, "seebeck_coefficient_at_that_power_factor_microvolt_per_K": {"300 K": 157, "600 K": 170, "900 K": 193}, "gap_of_these_bands_eV": 5.38}, "ground_state": {"method": "r²SCAN", "program": "dft", "energy_above_hull_meV_per_atom": 0, "magnetic_order": "none"}, "notes_on_the_results": {"notes": ["The bands are r²SCAN's, corrected by a fit to HSE06's own levels at 49 k-points. Near the edges the fit misses a point that is left out of it by about 1 meV, on average.", "The bands have a gap of 5.38 eV, against a gap of 4.31 eV in r²SCAN with spin–orbit coupling.", "Within 0.3 eV of their top, the valence bands have maxima at Γ (one valley) and at Γ (one valley, 0.21 eV lower).", "The values without an axis are for grains of all orientations side by side. In so low a symmetry the axes are the conductivity's principal ones, which are found anew at each doping and temperature. It can conduct under 5% as well along the third as it does at best, so the coefficient there is of little use.", "The highest power factor is sought among the dopings of 10¹⁷ to 10²¹ per cm³ that give the coefficient the carriers' own sign, and leave the Fermi level within 0.5 eV of the gap. At 900 K it is still rising at one of those limits."], "on_the_method": {"known_error": "In our only tests with gaps over 1 eV in r²SCAN, on three oxides and TiCoSb, whose gaps reach 2.2 eV, it fell short of all 14 measured coefficients, typically by a third."}}, "run_times": {"this_property": ["r²SCAN+SOC single point with band energies, 6 runs (12 atoms, 72 k-points): from 13 s (bands at 70 k-points) to 25 s (bands at 102 k-points) on 16 vCPUs (AMD EPYC), summing to 1.9 min.", "Gaussian-process model of a hybrid's correction to the bands, 3 runs: 2 s each on 4 vCPUs (AMD EPYC), summing to 6 s.", "HSE06+SOC single point with band energies, 2 runs (12 atoms, 36 k-points, light settings): 78 s (bands at 12 k-points) and 96 s (bands at 18 k-points) on 16 vCPUs (AMD EPYC).", "BoltzTraP2, band interpolation and Boltzmann transport (12 atoms, 11 bands, 398 irreducible k-points): 6 s on 4 vCPUs (AMD EPYC).", "BoltzTraP2, band interpolation and search for valleys (12 atoms, 11 bands, 398 irreducible k-points): 3 s on 4 vCPUs (AMD EPYC).", "Together these used 78 vCPU-minutes."]}}